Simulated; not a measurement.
{"material": "amorphous SiO₂ on InGaP₂", "family": "amorphous insulators on silicon, germanium and other cubic channels", "design": {"channel": "InGaP2", "host": "Si", "guest": null, "share": 0.4, "nitrogen": 0}, "what": "one periodic stack of amorphous SiO₂ and InGaP₂(001), with two interfaces", "formula": "Ga24In24O110P40Si49", "method": "A stack is periodic, with two abrupt interfaces on InGaP₂(001), and has no native oxide, interlayer, hydrogen or fixed charge. Both of the channel's faces end in Ga and In. The insulator has just enough extra anions to take the electrons of the faces' cut bonds. The channel is an unstrained, ordered cell of eight atoms, and not a random alloy. The insulator was melted and quenched between the faces by the learned potential PET-MAD, with every mass set to 25 u, under restraints that keep the channel whole, its back bonds free of anions, the anions apart and the film unpolarised. Then r²SCAN relaxed it for up to about eight steps at one k-point, with the channel's inner planes held, and lined up the two sides by the potentials at their atoms. The insulator's edges are medians over 6 cells of the glass alone, which PET-MAD quenched and r²SCAN relaxed. They are from PBE0 with 1/ε∞ of exact exchange, in one snapshot of PET-MAD's zero-point and 300 K vibrations. The channel's edges are HSE06's at r²SCAN's lattice, with the valence edge raised as spin–orbit coupling raises r²SCAN's. The code is our DFT code, but for the channel's lattice and spin–orbit shift and the glass's ε∞, which are VASP's.", "check_against_measurements": {"summary": "This method failed its check, against internal photoemission from one group on 12 channels and photoemission from seven groups on silicon. Between channels, a change in the insulator's conduction edge over the channel's valence edge was 0.68 eV off (root mean square), where 0.5 was allowed and predicting no change gives 0.70. A change of insulator was 0.69 eV off for electrons, against 0.64, and 0.87 for holes, against 0.92. Without silica, both were about twice as far off as predicting no change. Against internal photoemission, the conduction edges of insulators other than silica lay 0.5 eV too low on silicon, on average, and 0.5 eV too high on germanium. Barriers for holes were 0.7 eV too high on average, and Al₂O₃'s and HfO₂'s on silicon 0.9 to 2.3 eV too high. Nine of the alloy channels weren't compared, SiGe among them. The channel's gap, which the barrier for electrons subtracts, is unchecked, as are the density, the permittivity and the bonds.", "properties": {}}, "caveats": ["The potential feels no long-range field, and it sets where the ions near the interface end up, and so the interface's dipole. Melting eight pairs again in r²SCAN moved their mean barriers by up to 0.7 eV, and the standard errors leave that out.", "A stack has a gap if r²SCAN gives it over 0.3 eV at its one k-point. The others are averaged in, and the mean is unsound if they are the majority.", "By our own rule, a cell is partly crystallised if its cations' strongest Bragg peak is over half a perfect crystal's. Glassy ones have 0.15 to 0.4 of it, and some lie between.", "The hybrid's gaps of these glasses can miss those of real films by about 2 eV either way. Silica's is 9.9 eV against a measured 8.9 (Afanas'ev and Stesmans, 2000)."], "this_stack": {"electron_barrier_ev": 3.852, "hole_barrier_ev": 4.237, "r2scan_gap_at_one_k_point_ev": 1.85}, "mean_of_all_stacks": {"electron_barrier_ev": 3.939, "hole_barrier_ev": 4.15, "percent_with_a_gap": 90.0}, "partly_crystallised": false, "strongest_bragg_peak_of_the_cations": 0.192, "mean_atom_of_the_channel_faces": {"bonds_to_insulator_anions": 2.125, "bonds_to_insulator_cations": 0.188, "bonds_along_the_face": 0.0, "share_with_under_four_bonds": 0.062}, "largest_force_left_ev_angstrom": 0.074, "quench_ps": 13.8, "structure_from_learned_potential": {"lattice_angstrom": [[11.355, 0.0, 0.0], [0.0, 11.355, 0.0], [0.0, 0.0, 33.37]], "sites_fractional": [["Ga", 0.0157, 0.0035, 0.4169], ["In", 0.2539, 0.2527, 0.4133], ["Ga", 0.0182, 0.5252, 0.4194], ["In", 0.2727, 0.7695, 0.4304], ["Ga", 0.4903, 0.0019, 0.4173], ["In", 0.7515, 0.2359, 0.4363], ["Ga", 0.5175, 0.5179, 0.4292], ["In", 0.7219, 0.7474, 0.4325], ["P", 0.1115, 0.3835, 0.3797], ["P", 0.3973, 0.1376, 0.375], ["P", 0.1258, 0.8651, 0.3815], ["P", 0.3896, 0.625, 0.3851], ["P", 0.6306, 0.3779, 0.3893], ["P", 0.8827, 0.1294, 0.3836], ["P", 0.6176, 0.8745, 0.382], ["P", 0.8794, 0.6428, 0.3858], ["Ga", 0.9969, 0.2502, 0.3397], ["In", 0.2536, 0.0004, 0.3404], ["Ga", 0.001, 0.7547, 0.3403], ["In", 0.2569, 0.5071, 0.34], ["Ga", 0.5135, 0.2638, 0.3392], ["In", 0.7531, 0.0021, 0.3404], ["Ga", 0.5004, 0.7472, 0.3407], ["In", 0.7555, 0.5044, 0.342], ["P", 0.1144, 0.125, 0.2977], ["P", 0.3856, 0.375, 0.2977], ["P", 0.1144, 0.625, 0.2977], ["P", 0.3856, 0.875, 0.2977], ["P", 0.6144, 0.125, 0.2977], ["P", 0.8856, 0.375, 0.2977], ["P", 0.6144, 0.625, 0.2977], ["P", 0.8856, 0.875, 0.2977], ["Ga", 0.0, 0.0, 0.2552], ["In", 0.25, 0.25, 0.2552], ["Ga", 0.0, 0.5, 0.2552], ["In", 0.25, 0.75, 0.2552], ["Ga", 0.5, 0.0, 0.2552], ["In", 0.75, 0.25, 0.2552], ["Ga", 0.5, 0.5, 0.2552], ["In", 0.75, 0.75, 0.2552], ["P", 0.1144, 0.375, 0.2127], ["P", 0.3856, 0.125, 0.2127], ["P", 0.1144, 0.875, 0.2127], ["P", 0.3856, 0.625, 0.2127], ["P", 0.6144, 0.375, 0.2127], ["P", 0.8856, 0.125, 0.2127], ["P", 0.6144, 0.875, 0.2127], ["P", 0.8856, 0.625, 0.2127], ["Ga", 0.0, 0.25, 0.1701], ["In", 0.25, 0.0, 0.1701], ["Ga", 0.0, 0.75, 0.1701], ["In", 0.25, 0.5, 0.1701], ["Ga", 0.5, 0.25, 0.1701], ["In", 0.75, 0.0, 0.1701], ["Ga", 0.5, 0.75, 0.1701], ["In", 0.75, 0.5, 0.1701], ["P", 0.1144, 0.125, 0.1276], ["P", 0.3856, 0.375, 0.1276], ["P", 0.1144, 0.625, 0.1276], ["P", 0.3856, 0.875, 0.1276], ["P", 0.6144, 0.125, 0.1276], ["P", 0.8856, 0.375, 0.1276], ["P", 0.6144, 0.625, 0.1276], ["P", 0.8856, 0.875, 0.1276], ["Ga", 0.0008, 0.9959, 0.0838], ["In", 0.2516, 0.2479, 0.0853], ["Ga", 0.0025, 0.5009, 0.0837], ["In", 0.2343, 0.7629, 0.0859], ["Ga", 0.5041, 0.002, 0.0857], ["In", 0.7494, 0.2501, 0.0883], ["Ga", 0.4981, 0.5047, 0.0883], ["In", 0.7549, 0.7511, 0.0816], ["P", 0.1169, 0.371, 0.0425], ["P", 0.3977, 0.1315, 0.0435], ["P", 0.1057, 0.8728, 0.0366], ["P", 0.3759, 0.6293, 0.0516], ["P", 0.6261, 0.3905, 0.0496], ["P", 0.8788, 0.1246, 0.0468], ["P", 0.6192, 0.8867, 0.0395], ["P", 0.898, 0.6279, 0.0366], ["Ga", 0.976, 0.2619, 0.0046], ["In", 0.2631, 0.9948, 0.0058], ["Ga", 0.0351, 0.6942, 0.9849], ["In", 0.2567, 0.5026, 0.0055], ["Ga", 0.513, 0.274, 0.0077], ["In", 0.739, 0.0376, 0.9972], ["Ga", 0.4831, 0.7557, 0.0107], ["In", 0.7733, 0.4783, 0.0013], ["O", 0.3603, 0.4255, 0.7901], ["Si", 0.9685, 0.1161, 0.7243], ["O", 0.3237, 0.4732, 0.715], ["Si", 0.245, 0.1274, 0.7392], ["Si", 0.6802, 0.1781, 0.9282], ["O", 0.2773, 0.2644, 0.7407], ["O", 0.7335, 0.9759, 0.6374], ["O", 0.7069, 0.9477, 0.7287], ["Si", 0.4265, 0.4611, 0.8843], ["O", 0.0852, 0.473, 0.7226], ["Si", 0.596, 0.9893, 0.7578], ["O", 0.4258, 0.0785, 0.8425], ["Si", 0.4832, 0.2684, 0.6297], ["Si", 0.9202, 0.8435, 0.4962], ["Si", 0.7484, 0.6405, 0.8503], ["O", 0.7588, 0.5133, 0.8737], ["O", 0.4336, 0.319, 0.5395], ["O", 0.4309, 0.5404, 0.9246], ["O", 0.2029, 0.5903, 0.8087], ["O", 0.1306, 0.6122, 0.4521], ["Si", 0.1276, 0.1359, 0.9388], ["Si", 0.2594, 0.4292, 0.6139], ["O", 0.157, 0.3739, 0.5858], ["O", 0.9381, 0.2531, 0.7216], ["O", 0.6166, 0.1987, 0.973], ["O", 0.3235, 0.5243, 0.5853], ["O", 0.8493, 0.8355, 0.7807], ["Si", 0.5431, 0.3694, 0.5134], ["Si", 0.247, 0.7887, 0.7202], ["O", 0.8753, 0.3541, 0.9784], ["O", 0.8544, 0.4506, 0.7378], ["Si", 0.7922, 0.7252, 0.678], ["O", 0.472, 0.0976, 0.5197], ["O", 0.5781, 0.652, 0.4605], ["O", 0.0339, 0.6056, 0.8662], ["O", 0.2199, 0.9679, 0.8474], ["O", 0.7016, 0.8401, 0.5706], ["Si", 0.573, 0.2317, 0.7156], ["Si", 0.425, 0.6218, 0.5824], ["Si", 0.4062, 0.7948, 0.7855], ["Si", 0.8274, 0.7023, 0.765], ["O", 0.1254, 0.1126, 0.435], ["O", 0.7574, 0.5073, 0.6029], ["Si", 0.6817, 0.4208, 0.8993], ["O", 0.5461, 0.1128, 0.7414], ["Si", 0.6605, 0.8679, 0.6173], ["O", 0.1446, 0.4114, 0.8558], ["O", 0.5886, 0.3567, 0.6177], ["Si", 0.1773, 0.139, 0.4803], ["O", 0.9488, 0.4997, 0.4687], ["O", 0.4228, 0.9951, 0.9168], ["O", 0.2869, 0.2254, 0.472], ["Si", 0.3424, 0.5584, 0.806], ["O", 0.6026, 0.0902, 0.4494], ["Si", 0.5241, 0.7951, 0.8663], ["O", 0.2861, 0.068, 0.7807], ["Si", 0.2888, 0.0791, 0.8287], ["O", 0.5007, 0.8859, 0.7657], ["O", 0.8817, 0.8364, 0.677], ["Si", 0.0424, 0.4401, 0.5668], ["O", 0.2002, 0.6622, 0.7086], ["O", 0.8533, 0.3824, 0.6616], ["O", 0.3438, 0.9231, 0.5583], ["O", 0.2382, 0.8546, 0.9169], ["O", 0.2747, 0.8159, 0.7671], ["Si", 0.5965, 0.1129, 0.4977], ["O", 0.3822, 0.8534, 0.979], ["O", 0.3663, 0.9252, 0.4346], ["O", 0.4942, 0.4318, 0.474], ["O", 0.0063, 0.4727, 0.7988], ["O", 0.9187, 0.0617, 0.683], ["O", 0.9267, 0.1288, 0.5567], ["O", 0.518, 0.2097, 0.6717], ["Si", 0.866, 0.499, 0.6335], ["Si", 0.5062, 0.0376, 0.8799], ["O", 0.9632, 0.718, 0.937], ["Si", 0.8686, 0.9614, 0.6541], ["O", 0.5018, 0.3374, 0.7369], ["O", 0.5825, 0.1469, 0.8947], ["O", 0.107, 0.1089, 0.7319], ["Si", 0.4143, 0.1844, 0.5532], ["O", 0.371, 0.7388, 0.6026], ["Si", 0.9798, 0.0034, 0.57], ["O", 0.6273, 0.2545, 0.5003], ["O", 0.1205, 0.9905, 0.5718], ["O", 0.1403, 0.2584, 0.9137], ["O", 0.5393, 0.576, 0.6065], ["O", 0.0291, 0.1464, 0.9726], ["O", 0.8421, 0.7278, 0.8705], ["Si", 0.0403, 0.59, 0.4909], ["O", 0.3402, 0.3506, 0.8893], ["O", 0.9823, 0.7182, 0.4998], ["O", 0.7655, 0.0692, 0.9384], ["O", 0.5578, 0.6341, 0.9847], ["O", 0.1699, 0.6224, 0.9732], ["O", 0.419, 0.6516, 0.7793], ["O", 0.1964, 0.4928, 0.652], ["Si", 0.9782, 0.5079, 0.7528], ["O", 0.0872, 0.0324, 0.908], ["O", 0.8575, 0.219, 0.4847], ["O", 0.9452, 0.9636, 0.614], ["O", 0.2523, 0.1042, 0.9587], ["Si", 0.4838, 0.7105, 0.4957], ["O", 0.4768, 0.64, 0.5377], ["O", 0.3551, 0.3337, 0.6302], ["O", 0.479, 0.1653, 0.596], ["O", 0.8654, 0.612, 0.6627], ["O", 0.6487, 0.4709, 0.9458], ["Si", 0.798, 0.9612, 0.7676], ["O", 0.3064, 0.954, 0.6322], ["O", 0.9802, 0.5024, 0.605], ["O", 0.3907, 0.5561, 0.8513], ["O", 0.5245, 0.9051, 0.6129], ["O", 0.1674, 0.8917, 0.6982], ["Si", 0.5167, 0.5178, 0.9618], ["O", 0.6884, 0.0084, 0.796], ["O", 0.9463, 0.9184, 0.4571], ["Si", 0.3672, 0.3723, 0.7454], ["Si", 0.6761, 0.8789, 0.525], ["Si", 0.9748, 0.7188, 0.8888], ["Si", 0.1481, 0.9223, 0.8862], ["O", 0.353, 0.713, 0.4805], ["Si", 0.3889, 0.879, 0.6018], ["Si", 0.2387, 0.0137, 0.5476], ["O", 0.0795, 0.2071, 0.5059], ["O", 0.5861, 0.9235, 0.8685], ["Si", 0.2914, 0.9468, 0.6796], ["O", 0.46, 0.7711, 0.9092], ["O", 0.7685, 0.6293, 0.8021], ["Si", 0.3743, 0.8669, 0.9301], ["O", 0.9558, 0.6491, 0.7538], ["O", 0.279, 0.1477, 0.5578], ["O", 0.0849, 0.5373, 0.5334], ["O", 0.0484, 0.8313, 0.8728], ["O", 0.4187, 0.8082, 0.8335], ["O", 0.949, 0.3525, 0.5457], ["Si", 0.1995, 0.5234, 0.6991], ["O", 0.9033, 0.0531, 0.7619], ["O", 0.7094, 0.2721, 0.7133], ["O", 0.9302, 0.9091, 0.5379], ["O", 0.4411, 0.4128, 0.9853], ["O", 0.3152, 0.0709, 0.7012], ["O", 0.2075, 0.0116, 0.5002], ["O", 0.686, 0.7549, 0.6462], ["O", 0.6862, 0.0206, 0.5194], ["O", 0.7732, 0.8152, 0.4929], ["O", 0.6219, 0.4464, 0.5441], ["Si", 0.6263, 0.4712, 0.5922], ["Si", 0.9466, 0.2283, 0.5216], ["Si", 0.8343, 0.3399, 0.7077], ["O", 0.5531, 0.834, 0.5062], ["Si", 0.2121, 0.3033, 0.8753], ["O", 0.368, 0.8326, 0.6961], ["O", 0.5566, 0.4074, 0.877], ["O", 0.6165, 0.692, 0.8571], ["Si", 0.095, 0.5239, 0.8327], ["O", 0.227, 0.2001, 0.8425], ["O", 0.7413, 0.2956, 0.9085], ["O", 0.7494, 0.7005, 0.7239]]}, "structure_after_r2scan": {"lattice_angstrom": [[11.355, 0.0, 0.0], [0.0, 11.355, 0.0], [0.0, 0.0, 33.37]], "sites_fractional": [["Ga", 0.003, 0.9943, 0.4154], ["In", 0.2501, 0.246, 0.4156], ["Ga", 0.0112, 0.5179, 0.4182], ["In", 0.2625, 0.7619, 0.4301], ["Ga", 0.4827, 0.9925, 0.416], ["In", 0.7428, 0.2274, 0.4369], ["Ga", 0.5067, 0.5118, 0.4286], ["In", 0.7146, 0.736, 0.4319], ["P", 0.109, 0.3761, 0.3803], ["P", 0.3933, 0.1357, 0.3755], ["P", 0.1178, 0.8592, 0.3811], ["P", 0.384, 0.6222, 0.3843], ["P", 0.6255, 0.3735, 0.3902], ["P", 0.8755, 0.1273, 0.3835], ["P", 0.6131, 0.8666, 0.3817], ["P", 0.8744, 0.6383, 0.3851], ["Ga", 0.9939, 0.2459, 0.3395], ["In", 0.2493, 0.9964, 0.3414], ["Ga", 0.9963, 0.7499, 0.3394], ["In", 0.252, 0.5015, 0.3401], ["Ga", 0.5103, 0.2613, 0.3393], ["In", 0.7482, 0.9975, 0.3405], ["Ga", 0.4962, 0.7434, 0.3401], ["In", 0.7503, 0.4989, 0.3421], ["P", 0.1144, 0.125, 0.2977], ["P", 0.3856, 0.375, 0.2977], ["P", 0.1144, 0.625, 0.2977], ["P", 0.3856, 0.875, 0.2977], ["P", 0.6144, 0.125, 0.2977], ["P", 0.8856, 0.375, 0.2977], ["P", 0.6144, 0.625, 0.2977], ["P", 0.8856, 0.875, 0.2977], ["Ga", 0.0, 0.0, 0.2552], ["In", 0.25, 0.25, 0.2552], ["Ga", 0.0, 0.5, 0.2552], ["In", 0.25, 0.75, 0.2552], ["Ga", 0.5, 0.0, 0.2552], ["In", 0.75, 0.25, 0.2552], ["Ga", 0.5, 0.5, 0.2552], ["In", 0.75, 0.75, 0.2552], ["P", 0.1144, 0.375, 0.2127], ["P", 0.3856, 0.125, 0.2127], ["P", 0.1144, 0.875, 0.2127], ["P", 0.3856, 0.625, 0.2127], ["P", 0.6144, 0.375, 0.2127], ["P", 0.8856, 0.125, 0.2127], ["P", 0.6144, 0.875, 0.2127], ["P", 0.8856, 0.625, 0.2127], ["Ga", 0.0, 0.25, 0.1701], ["In", 0.25, 0.0, 0.1701], ["Ga", 0.0, 0.75, 0.1701], ["In", 0.25, 0.5, 0.1701], ["Ga", 0.5, 0.25, 0.1701], ["In", 0.75, 0.0, 0.1701], ["Ga", 0.5, 0.75, 0.1701], ["In", 0.75, 0.5, 0.1701], ["P", 0.1144, 0.125, 0.1276], ["P", 0.3856, 0.375, 0.1276], ["P", 0.1144, 0.625, 0.1276], ["P", 0.3856, 0.875, 0.1276], ["P", 0.6144, 0.125, 0.1276], ["P", 0.8856, 0.375, 0.1276], ["P", 0.6144, 0.625, 0.1276], ["P", 0.8856, 0.875, 0.1276], ["Ga", 0.0007, 0.9951, 0.0833], ["In", 0.251, 0.2478, 0.0851], ["Ga", 0.0019, 0.5004, 0.0832], ["In", 0.2346, 0.7622, 0.0852], ["Ga", 0.5031, 0.0012, 0.0853], ["In", 0.7498, 0.2497, 0.088], ["Ga", 0.4987, 0.5035, 0.0881], ["In", 0.7539, 0.751, 0.0814], ["P", 0.1134, 0.3676, 0.0416], ["P", 0.3946, 0.1292, 0.0425], ["P", 0.1031, 0.8701, 0.0355], ["P", 0.3752, 0.6262, 0.0509], ["P", 0.6227, 0.3864, 0.0484], ["P", 0.8758, 0.1217, 0.0459], ["P", 0.6151, 0.8828, 0.0386], ["P", 0.8952, 0.6269, 0.0359], ["Ga", 0.9711, 0.2585, 0.0032], ["In", 0.2606, 0.9929, 0.0042], ["Ga", 0.0319, 0.6908, 0.9835], ["In", 0.2547, 0.4991, 0.0052], ["Ga", 0.5089, 0.2702, 0.0062], ["In", 0.7325, 0.0352, 0.9969], ["Ga", 0.4789, 0.7514, 0.0087], ["In", 0.7694, 0.4764, 0.0008], ["O", 0.3472, 0.414, 0.7879], ["Si", 0.9518, 0.1043, 0.7227], ["O", 0.3045, 0.4634, 0.7134], ["Si", 0.2278, 0.1174, 0.738], ["Si", 0.6733, 0.1679, 0.9263], ["O", 0.2581, 0.2549, 0.7395], ["O", 0.7204, 0.9669, 0.6357], ["O", 0.6886, 0.9385, 0.7258], ["Si", 0.4199, 0.4512, 0.8817], ["O", 0.0659, 0.4658, 0.7177], ["Si", 0.5774, 0.9796, 0.7547], ["O", 0.4178, 0.0674, 0.8396], ["Si", 0.4685, 0.2551, 0.626], ["Si", 0.9069, 0.8338, 0.4947], ["Si", 0.7379, 0.6304, 0.849], ["O", 0.7514, 0.5032, 0.872], ["O", 0.4132, 0.3035, 0.5372], ["O", 0.4241, 0.53, 0.9221], ["O", 0.1939, 0.5814, 0.8068], ["O", 0.1207, 0.6034, 0.4522], ["Si", 0.1193, 0.1299, 0.9368], ["Si", 0.2489, 0.422, 0.6109], ["O", 0.1461, 0.3641, 0.5836], ["O", 0.9205, 0.2408, 0.7187], ["O", 0.6084, 0.1914, 0.9708], ["O", 0.3123, 0.5169, 0.5819], ["O", 0.8285, 0.8246, 0.7777], ["Si", 0.5196, 0.3577, 0.5105], ["Si", 0.2311, 0.7797, 0.7183], ["O", 0.8719, 0.3534, 0.9774], ["O", 0.8386, 0.4382, 0.7359], ["Si", 0.7688, 0.7128, 0.6762], ["O", 0.4588, 0.0825, 0.5173], ["O", 0.5702, 0.6413, 0.461], ["O", 0.023, 0.5966, 0.8626], ["O", 0.2119, 0.9579, 0.8465], ["O", 0.6835, 0.8313, 0.5695], ["Si", 0.5551, 0.2213, 0.7126], ["Si", 0.4158, 0.6131, 0.582], ["Si", 0.3925, 0.7825, 0.7828], ["Si", 0.8082, 0.6908, 0.7626], ["O", 0.1157, 0.1008, 0.4331], ["O", 0.7444, 0.4889, 0.5977], ["Si", 0.6744, 0.4109, 0.8977], ["O", 0.5273, 0.103, 0.7385], ["Si", 0.6432, 0.8615, 0.6159], ["O", 0.1334, 0.4007, 0.8523], ["O", 0.5772, 0.3372, 0.6126], ["Si", 0.1621, 0.1191, 0.4792], ["O", 0.9378, 0.4889, 0.4669], ["O", 0.4143, 0.9864, 0.9142], ["O", 0.2731, 0.2057, 0.4739], ["Si", 0.3327, 0.5475, 0.8036], ["O", 0.5966, 0.0776, 0.4484], ["Si", 0.5115, 0.7828, 0.8643], ["O", 0.2735, 0.0566, 0.7788], ["Si", 0.2797, 0.0684, 0.8269], ["O", 0.4839, 0.875, 0.7624], ["O", 0.8605, 0.8222, 0.6767], ["Si", 0.029, 0.4283, 0.5657], ["O", 0.1844, 0.654, 0.7057], ["O", 0.8339, 0.3712, 0.6595], ["O", 0.3286, 0.9022, 0.5568], ["O", 0.2262, 0.8499, 0.917], ["O", 0.2598, 0.8029, 0.7653], ["Si", 0.5843, 0.1022, 0.4963], ["O", 0.3774, 0.8496, 0.9773], ["O", 0.3537, 0.9199, 0.4314], ["O", 0.4685, 0.4213, 0.4716], ["O", 0.9971, 0.4647, 0.7949], ["O", 0.9062, 0.0471, 0.6813], ["O", 0.9164, 0.1149, 0.5595], ["O", 0.5025, 0.1986, 0.6685], ["Si", 0.8475, 0.4858, 0.6306], ["Si", 0.4985, 0.0267, 0.8772], ["O", 0.9598, 0.7012, 0.9348], ["Si", 0.8539, 0.9463, 0.653], ["O", 0.483, 0.3272, 0.7332], ["O", 0.5779, 0.1338, 0.8921], ["O", 0.0895, 0.098, 0.732], ["Si", 0.3962, 0.1678, 0.5501], ["O", 0.3644, 0.7268, 0.6052], ["Si", 0.9672, 0.9862, 0.5702], ["O", 0.6067, 0.2457, 0.4975], ["O", 0.1074, 0.9686, 0.571], ["O", 0.1329, 0.2521, 0.9117], ["O", 0.527, 0.5582, 0.6057], ["O", 0.0227, 0.1427, 0.9711], ["O", 0.8319, 0.7182, 0.8691], ["Si", 0.0268, 0.5797, 0.4898], ["O", 0.3314, 0.3424, 0.8861], ["O", 0.9675, 0.7078, 0.4981], ["O", 0.7595, 0.061, 0.9376], ["O", 0.5508, 0.6316, 0.9809], ["O", 0.1702, 0.6237, 0.9742], ["O", 0.4078, 0.6399, 0.776], ["O", 0.1863, 0.4872, 0.6486], ["Si", 0.9624, 0.4991, 0.7494], ["O", 0.0768, 0.0264, 0.9063], ["O", 0.837, 0.2016, 0.4878], ["O", 0.9329, 0.9401, 0.6136], ["O", 0.2449, 0.0979, 0.9562], ["Si", 0.4756, 0.704, 0.495], ["O", 0.4698, 0.6416, 0.5384], ["O", 0.3437, 0.3262, 0.6273], ["O", 0.4583, 0.1501, 0.5934], ["O", 0.8392, 0.6002, 0.6591], ["O", 0.6419, 0.4633, 0.9437], ["Si", 0.7784, 0.951, 0.7651], ["O", 0.2885, 0.9437, 0.6303], ["O", 0.9664, 0.4885, 0.6044], ["O", 0.3854, 0.5456, 0.8483], ["O", 0.5083, 0.9025, 0.6121], ["O", 0.1502, 0.8826, 0.6969], ["Si", 0.5111, 0.5125, 0.9594], ["O", 0.6684, 0.9983, 0.7932], ["O", 0.9324, 0.9085, 0.4555], ["Si", 0.3493, 0.3619, 0.7431], ["Si", 0.6636, 0.872, 0.5237], ["Si", 0.9659, 0.7085, 0.8865], ["Si", 0.1374, 0.9149, 0.8852], ["O", 0.3453, 0.7039, 0.4796], ["Si", 0.3744, 0.8676, 0.6013], ["Si", 0.2231, 0.9921, 0.5455], ["O", 0.0619, 0.1829, 0.505], ["O", 0.5756, 0.9104, 0.8661], ["Si", 0.273, 0.9384, 0.6777], ["O", 0.4449, 0.7613, 0.9068], ["O", 0.755, 0.6183, 0.8007], ["Si", 0.364, 0.8598, 0.9284], ["O", 0.9366, 0.6397, 0.7503], ["O", 0.2624, 0.1267, 0.555], ["O", 0.0681, 0.5273, 0.5327], ["O", 0.0383, 0.8231, 0.8717], ["O", 0.408, 0.7952, 0.8307], ["O", 0.939, 0.3369, 0.5452], ["Si", 0.1834, 0.5156, 0.6958], ["O", 0.8838, 0.0429, 0.7598], ["O", 0.6916, 0.2619, 0.7114], ["O", 0.9157, 0.8981, 0.5367], ["O", 0.4368, 0.4104, 0.9847], ["O", 0.2951, 0.0633, 0.699], ["O", 0.1901, 0.989, 0.4982], ["O", 0.6628, 0.7481, 0.6452], ["O", 0.675, 0.0138, 0.5193], ["O", 0.7604, 0.8065, 0.4924], ["O", 0.5987, 0.4373, 0.5403], ["Si", 0.6114, 0.455, 0.5885], ["Si", 0.9327, 0.2102, 0.5228], ["Si", 0.8169, 0.3285, 0.7055], ["O", 0.5415, 0.8305, 0.5033], ["Si", 0.2029, 0.2948, 0.8726], ["O", 0.3511, 0.8255, 0.6941], ["O", 0.5498, 0.3964, 0.8751], ["O", 0.6057, 0.68, 0.8564], ["Si", 0.0847, 0.5143, 0.8295], ["O", 0.2188, 0.1897, 0.8406], ["O", 0.734, 0.2858, 0.9069], ["O", 0.7269, 0.6859, 0.7222]]}, "definitions": "The barrier for holes is the channel's valence edge less the insulator's, and that for electrons is the insulator's conduction edge less the channel's. By our own rule, the glass's valence edge passes over one filled level for every 20 anions, which in oxides usually puts it 0.2 to 0.7 eV under the highest, and with nitrogen can put it further. Its conduction edge passes over up to as many empty levels that are spread over fewer than ten atoms.", "run_times": ["r²SCAN and HSE06 on the channel's crystal in our DFT code (8 atoms): 85 s on 16 vCPUs (Intel Xeon).", "melt, quench and vibrations of the glass with PET-MAD, 6 runs (117 atoms): 2,438 to 2,602 s each on 4 vCPUs (AMD EPYC).", "r²SCAN relaxation of the glass in our DFT code, 6 runs (117 atoms): 114 to 294 s each on 16 vCPUs (AMD EPYC, Intel Xeon).", "levels of the glass in our DFT code, once with HSE06 and twice with dielectric-dependent PBE0, 6 runs (117 atoms): 205 to 374 s each on 16 vCPUs (AMD EPYC, Intel Xeon).", "melt and quench of the insulator on the channel with PET-MAD, 10 runs (247 atoms): 461 to 1,534 s each on 16 vCPUs (AMD EPYC, Intel Xeon).", "r²SCAN relaxation of the stack in our DFT code, 10 runs (247 atoms): 119 to 558 s each on 16 vCPUs (AMD EPYC, Intel Xeon)."]}